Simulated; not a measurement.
{"material": "Cr(110) on C-ended WC(0001) (tungsten carbide structure)", "family": "metal films on conducting carbides and nitrides", "design": {"metal": "Cr(110)", "substrate": "WC(0001):C"}, "interface": "Cr(110) on C-ended WC(0001) (tungsten carbide structure)", "metal_structure": "bcc", "model": "A clean film on a clean face, at 0 K. It is strained to a common cell with at least six of its atoms to a layer, and never to a smaller one or a multiple of that, even where the two lattices match, so it usually meets the face at many different sites. The work of adhesion is the work to part them, or twice the metal's surface energy if that is less. The contact angle follows from it by the Young–Dupré equation.", "method": "r²SCAN+rVV10 with PAW at 450 eV, in our DFT code. The learned potential PET-MAD searched for the face's reconstruction and the film's placing, and DFT relaxed the lowest that it found, with the ceramic's lower half held and the film's outer layers rigid. There is no dipole correction. Each material's crystal and surface energy, and an insulator's band edges, were calculated once beforehand, and aren't among this design's timed runs.", "check_against_measurements": {"summary": "The work of adhesion was compared with published wetting, mostly read at second hand (Samsonov 1980, Xiao 1996, Nicholas 1998, Frage 2002, and others). Nearly all is of liquid drops, whose works were divided by 0.78, the median ratio of the liquids' measured tensions to the calculated surface energies. Only six pairs on these crystals were scored, too few for a verdict. Changes between Ag, Cu, Co and Ni on TiN were 0.89 J/m² off, against 1.68 for predicting none. The one change of substrate was 2.7 J/m² off, against a single doubtful angle for Co on ZrN, so the least change is supported only for a change of metal. On TiN and TiC, Ag, Cu, Co and Sn came out 0.5 to 1.2 J/m² too high. Pairs that reacted in the laboratory or were disputed were left out, though some are allowed here, such as Co on TiC. The angle was not scored, and the height is unchecked. Those six are all on the rock salt structure. Two that were found later, Cu on Mo₂C and Ag on Ti₂SnC, were missed by 0.1 and 0.2 J/m². The second was calculated to wet fully, so its value is just twice silver's surface energy. The other structures are unchecked, as are films of Sb, Bi and compounds.", "properties": {"work of adhesion": {"bar": "missed, with an error in a change of 1.30 J/m² where at most 0.45 was allowed, on 4 independent changes where 8 were needed", "least_change_taken_as_resolved": "1.5 J/m²"}}}, "warnings": ["This method makes chromium far too magnetic, with 2.4 to 2.8 μB inside test films and a lattice constant of 2.945 Å in our DFT code, and 2.7 μB and 2.950 Å for the crystal in VASP, against a measured 0.62 μB and 2.884 Å (as quoted by Harris-Lee et al. 2021, arXiv:2103.02532). Held nonmagnetic, in cells of other strains, its surface energy was a quarter higher, and its work to part about 0.1 J/m² higher on three oxides and 1.0 higher on one nitride. So its values needn't be real chromium's.", "The pair was screened for reactions by a potential with no spin, which can miss this metal's."], "work_of_adhesion_J_per_m2": 6.27, "work_to_part_J_per_m2": 7.33, "work_to_part_before_sides_relax_J_per_m2": 9.2, "work_to_part_by_PET_MAD_J_per_m2": 8.37, "contact_angle_degrees": 0, "metal_surface_energy_J_per_m2": 3.13, "ceramic_surface_energy_mean_of_both_faces_J_per_m2": 5.39, "first_layer_above_highest_ceramic_atom_angstrom": 1.29, "first_layer_to_nearest_ceramic_atom": {"Cr–W": {"least_angstrom": 2.72, "mean_angstrom": 2.95}, "Cr–C": {"least_angstrom": 1.84, "mean_angstrom": 1.92}}, "area_angstrom2": 73.2, "film_principal_strains": [0.0073, -0.013], "angle_as_laid_between_film_shortest_in_plane_bond_and_face_shortest_repeat_degrees": 19.1, "k_mesh": [5, 2, 1], "structure_relaxed_by_PET_MAD": {"cell_angstrom": [[-0.0, 5.035, 0.0], [-14.533, 0.0, 0.0], [0.0, 0.0, 25.364]], "elements": ["W", "W", "W", "W", "W", "W", "W", "W", "W", "W", "C", "C", "C", "C", "C", "C", "C", "C", "C", "C", "W", "W", "W", "W", "W", "W", "W", "W", "W", "W", "C", "C", "C", "C", "C", "C", "C", "C", "C", "C", "W", "W", "W", "W", "W", "W", "W", "W", "W", "W", "C", "C", "C", "C", "C", "C", "C", "C", "C", "C", "Cr", "Cr", "Cr", "Cr", "Cr", "Cr", "Cr", "Cr", "Cr", "Cr", "Cr", "Cr", "Cr", "Cr", "Cr", "Cr", "Cr", "Cr", "Cr", "Cr", "Cr", "Cr", "Cr", "Cr", "Cr", "Cr", "Cr", "Cr", "Cr", "Cr", "Cr", "Cr", "Cr", "Cr", "Cr", "Cr", "Cr", "Cr", "Cr", "Cr", "Cr", "Cr", "Cr", "Cr", "Cr", "Cr", "Cr", "Cr"], "positions_angstrom": [[-11.627, 5.034, 5.5], [-13.08, 2.517, 5.5], [-8.72, 5.034, 5.5], [-10.174, 2.517, 5.5], [-5.814, 5.034, 5.5], [-7.267, 2.517, 5.5], [-2.907, 5.034, 5.5], [-4.36, 2.517, 5.5], [-0.0, 5.034, 5.5], [-1.454, 2.517, 5.5], [-11.627, 1.678, 6.859], [-13.08, 4.195, 6.859], [-8.72, 1.678, 6.859], [-10.174, 4.195, 6.859], [-5.814, 1.678, 6.859], [-7.267, 4.195, 6.859], [-2.907, 1.678, 6.859], [-4.36, 4.195, 6.859], [-0.0, 1.678, 6.859], [-1.454, 4.195, 6.859], [-11.627, 0.0, 8.296], [-13.08, 2.517, 8.296], [-8.72, 0.0, 8.296], [-10.173, 2.517, 8.296], [-5.813, 0.0, 8.296], [-7.267, 2.517, 8.296], [-2.907, 0.0, 8.296], [-4.36, 2.517, 8.296], [0.0, 0.0, 8.296], [-1.453, 2.517, 8.296], [-11.619, 1.68, 9.715], [-13.067, 4.201, 9.71], [-8.722, 1.682, 9.709], [-10.179, 4.206, 9.73], [-5.801, 1.683, 9.71], [-7.276, 4.178, 9.7], [-2.912, 1.689, 9.73], [-4.353, 4.198, 9.715], [-0.009, 1.661, 9.7], [-1.455, 4.2, 9.709], [-11.608, 5.044, 11.21], [-13.107, 2.497, 11.107], [-8.704, 5.041, 11.132], [-10.185, 2.554, 11.196], [-5.84, 5.015, 11.107], [-7.251, 2.501, 11.16], [-2.918, 5.072, 11.196], [-4.341, 2.527, 11.21], [0.016, 5.019, 11.16], [-1.438, 2.524, 11.132], [-11.77, 1.814, 12.491], [-13.046, 4.041, 12.483], [-8.706, 1.623, 12.412], [-10.03, 4.378, 12.614], [-5.78, 1.524, 12.483], [-7.295, 4.119, 12.617], [-2.763, 1.861, 12.614], [-4.503, 4.332, 12.491], [-0.028, 1.602, 12.617], [-1.44, 4.141, 12.412], [-16.071, 5.502, 13.754], [-13.279, 7.422, 13.854], [-18.188, 8.558, 13.927], [-23.074, 5.353, 13.859], [-20.969, 7.503, 13.953], [-25.85, 8.672, 13.828], [-15.808, 7.87, 13.859], [-13.702, 4.986, 13.953], [-18.583, 6.154, 13.828], [-23.338, 8.019, 13.754], [-20.546, 4.906, 13.854], [-25.455, 6.04, 13.927], [-17.089, 7.117, 15.848], [-14.697, 8.889, 15.803], [-19.531, 5.513, 15.912], [-24.379, 7.16, 15.792], [-21.992, 8.897, 15.881], [-26.8, 5.514, 15.793], [-14.725, 6.38, 15.881], [-26.798, 8.03, 15.912], [-17.112, 4.642, 15.792], [-21.964, 6.372, 15.803], [-19.533, 8.031, 15.793], [-24.356, 4.6, 15.848], [-15.911, 5.498, 17.782], [-13.489, 7.176, 17.782], [-18.333, 8.854, 17.782], [-23.178, 5.498, 17.782], [-20.755, 7.176, 17.782], [-25.6, 8.854, 17.782], [-15.911, 8.015, 17.782], [-13.489, 4.659, 17.782], [-18.333, 6.337, 17.782], [-23.178, 8.015, 17.782], [-20.755, 4.659, 17.782], [-25.6, 6.337, 17.782], [-17.122, 7.176, 19.864], [-14.7, 8.854, 19.864], [-19.544, 5.498, 19.864], [-24.389, 7.176, 19.864], [-21.966, 8.854, 19.864], [-26.811, 5.498, 19.864], [-14.7, 6.337, 19.864], [-26.811, 8.015, 19.864], [-17.122, 4.659, 19.864], [-21.966, 6.337, 19.864], [-19.544, 8.015, 19.864], [-24.389, 4.659, 19.864]]}, "structure_relaxed_by_DFT": {"cell_angstrom": [[-0.0, 5.035, 0.0], [-14.533, 0.0, 0.0], [0.0, 0.0, 25.364]], "elements": ["W", "W", "W", "W", "W", "W", "W", "W", "W", "W", "C", "C", "C", "C", "C", "C", "C", "C", "C", "C", "W", "W", "W", "W", "W", "W", "W", "W", "W", "W", "C", "C", "C", "C", "C", "C", "C", "C", "C", "C", "W", "W", "W", "W", "W", "W", "W", "W", "W", "W", "C", "C", "C", "C", "C", "C", "C", "C", "C", "C", "Cr", "Cr", "Cr", "Cr", "Cr", "Cr", "Cr", "Cr", "Cr", "Cr", "Cr", "Cr", "Cr", "Cr", "Cr", "Cr", "Cr", "Cr", "Cr", "Cr", "Cr", "Cr", "Cr", "Cr", "Cr", "Cr", "Cr", "Cr", "Cr", "Cr", "Cr", "Cr", "Cr", "Cr", "Cr", "Cr", "Cr", "Cr", "Cr", "Cr", "Cr", "Cr", "Cr", "Cr", "Cr", "Cr", "Cr", "Cr"], "positions_angstrom": [[-11.627, 5.034, 5.5], [-13.08, 2.517, 5.5], [-8.72, 5.034, 5.5], [-10.174, 2.517, 5.5], [-5.814, 5.034, 5.5], [-7.267, 2.517, 5.5], [-2.907, 5.034, 5.5], [-4.36, 2.517, 5.5], [-0.0, 5.034, 5.5], [-1.454, 2.517, 5.5], [-11.627, 1.678, 6.859], [-13.08, 4.195, 6.859], [-8.72, 1.678, 6.859], [-10.174, 4.195, 6.859], [-5.814, 1.678, 6.859], [-7.267, 4.195, 6.859], [-2.907, 1.678, 6.859], [-4.36, 4.195, 6.859], [-0.0, 1.678, 6.859], [-1.454, 4.195, 6.859], [-11.627, 0.0, 8.296], [-13.08, 2.517, 8.296], [-8.72, 0.0, 8.296], [-10.173, 2.517, 8.296], [-5.813, 0.0, 8.296], [-7.267, 2.517, 8.296], [-2.907, 0.0, 8.296], [-4.36, 2.517, 8.296], [0.0, 0.0, 8.296], [-1.453, 2.517, 8.296], [-11.626, 1.681, 9.688], [-13.067, 4.2, 9.7], [-8.725, 1.688, 9.691], [-10.168, 4.203, 9.695], [-5.8, 1.682, 9.7], [-7.274, 4.177, 9.681], [-2.901, 1.686, 9.695], [-4.36, 4.198, 9.688], [-0.007, 1.66, 9.681], [-1.458, 4.205, 9.691], [-11.603, 5.033, 11.174], [-13.118, 2.506, 11.094], [-8.693, 5.046, 11.113], [-10.189, 2.53, 11.154], [-5.851, 5.024, 11.094], [-7.248, 2.502, 11.158], [-2.922, 5.047, 11.154], [-4.336, 2.515, 11.174], [0.018, 5.02, 11.158], [-1.426, 2.529, 11.113], [-11.77, 1.764, 12.403], [-13.005, 4.073, 12.464], [-8.755, 1.654, 12.383], [-10.045, 4.278, 12.459], [-5.738, 1.556, 12.464], [-7.291, 4.135, 12.608], [-2.778, 1.761, 12.459], [-4.503, 4.281, 12.403], [-0.024, 1.617, 12.608], [-1.488, 4.172, 12.383], [-16.038, 5.562, 13.751], [-13.222, 7.531, 13.81], [-18.214, 8.9, 13.996], [-23.049, 5.467, 13.891], [-20.892, 7.569, 13.992], [-25.67, 9.004, 13.958], [-15.782, 7.984, 13.891], [-13.625, 5.051, 13.992], [-18.404, 6.487, 13.958], [-23.305, 8.08, 13.751], [-20.489, 5.014, 13.81], [-25.48, 6.383, 13.996], [-17.088, 7.294, 15.984], [-14.687, 9.018, 15.939], [-19.53, 5.667, 16.017], [-24.35, 7.318, 15.983], [-21.957, 9.039, 16.014], [-26.804, 5.673, 15.98], [-14.69, 6.522, 16.014], [-26.796, 8.184, 16.017], [-17.083, 4.8, 15.983], [-21.954, 6.501, 15.939], [-19.537, 8.191, 15.98], [-24.354, 4.777, 15.984], [-15.891, 5.658, 18.07], [-13.469, 7.336, 18.07], [-18.314, 9.014, 18.07], [-23.158, 5.658, 18.07], [-20.736, 7.336, 18.07], [-25.58, 9.014, 18.07], [-15.891, 8.175, 18.07], [-13.469, 4.819, 18.07], [-18.314, 6.497, 18.07], [-23.158, 8.175, 18.07], [-20.736, 4.819, 18.07], [-25.58, 6.497, 18.07], [-17.103, 7.336, 20.152], [-14.68, 9.014, 20.152], [-19.525, 5.658, 20.152], [-24.369, 7.336, 20.152], [-21.947, 9.014, 20.152], [-26.792, 5.658, 20.152], [-14.68, 6.497, 20.152], [-26.792, 8.175, 20.152], [-17.102, 4.819, 20.152], [-21.947, 6.497, 20.152], [-19.525, 8.175, 20.152], [-24.369, 4.819, 20.152]]}, "work_of_adhesion_is_capped": "The calculated work to part is larger than the metal's own work of cohesion, so the work of adhesion is the latter. The work to part is the interface's, and a margin of under about 0.1 J/m² doesn't settle which would break first.", "notes_on_the_results": {"warnings": ["The ceramic's highest atom, from which the height is taken, is one C that stands 0.33 Å higher than the top of the bare face. It needn't have risen alone."]}, "run_times": ["search of a film's placings with PET-MAD (108 atoms): 111 s on 16 vCPUs (AMD EPYC).", "r²SCAN+rVV10 relaxation of a slab in our DFT code (108 atoms): 868 s on 60 vCPUs (AMD EPYC).", "r²SCAN+rVV10 relaxation of a slab in our DFT code, 6 runs (48 to 60 atoms): 75 to 555 s each on 16 vCPUs (AMD EPYC, Intel Xeon)."]}